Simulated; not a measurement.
{"formula": "(NH4)2VOF4", "space_group": "Pna2_1", "property": "effective masses", "method": {"name": "r²SCAN+U+rVV10 without spin–orbit coupling or phonons, as the bare bands' conductivity masses, averaged over each edge's carriers at 300 K", "program": "The DFT code and BoltzTraP2 26.3.1"}, "notes": ["A carrier's mass is the harmonic mean over directions.", "The distance to the next band is the least at one k-point, among the states within 0.1 eV of the edge.", "A density-of-states mass is that of one band with both spins which would hold as many carriers.", "The moments are held in their order, which a real crystal may have lost at 300 K. Another order, even of nearly the same energy, can halve or double a heavy mass.", "Values are capped at 50 mₑ. A heavier mass is only rough, and the interpolation's noise can make it far too light.", "These masses can depend strongly on the U, and with the same U two codes differed by a quarter in one of our tests. Real carriers in such a crystal may hop as small polarons, which are left out.", "Coordinates of k are in the reciprocal axes of the conventional cell.", "The remaining notes are on the crystal's structure and ground state.", "r²SCAN+U+rVV10 can choose the wrong magnetic order, or give one to a crystal that really has none.", "A U can give moments to a compound with one d electron that really has none, as it does the metal SrVO₃, and VO₂, whose ions really pair."], "caution": "Some of these results are doubtful; see the notes after them.", "values": {"electron_mass_mₑ": 14, "electron_masses_by_direction_mₑ": {"along c": 5.1, "along a": 43, "along b": "over 50"}, "electron_density_of_states_mass_mₑ": 8.9, "effective_density_of_conduction_states_at_300_K_per_cm3": 6.6e+20, "conduction_bottom_at": "zone-boundary point k = (0.5, 0.5, 0)", "distance_to_the_next_conduction_band_of_its_spin_eV": 0.0, "distance_to_the_conduction_bottom_of_the_other_spin_eV": 0.75, "hole_mass_mₑ": "over 50", "hole_masses_by_direction_mₑ": {"along c": "over 50", "along b": "over 50", "along a": "over 50"}, "hole_density_of_states_mass_mₑ": 33, "effective_density_of_valence_states_at_300_K_per_cm3": 4.7e+21, "valence_top_at": "zone-boundary point k = (0.5, 0.5, 0)", "distance_to_the_next_valence_band_of_its_spin_eV": 0.0, "distance_to_the_valence_top_of_the_other_spin_eV": 2.47}, "structure": {"cell": {"a": 7.562, "b": 11.701, "c": 5.7}, "sites": [["N", "4a", 0.0079, 0.233, 0], ["N", "4a", 0.1599, 0.4103, 0.4927], ["H", "4a", 0.0259, 0.7784, 0.6734], ["H", "4a", 0.0384, 0.1555, 0.9281], ["H", "4a", 0.0483, 0.3685, 0.5475], ["H", "4a", 0.092, 0.7282, 0.4069], ["H", "4a", 0.1138, 0.2876, -0.0068], ["H", "4a", 0.1531, 0.4236, 0.3149], ["H", "4a", 0.1735, 0.488, 0.5783], ["H", "4a", 0.2286, 0.8621, 1.0232], ["V", "4a", 0.1683, 0.0709, 0.5145], ["O", "4a", 0.2006, 0.6333, 0.1984], ["F", "4a", -0.0028, 0.1898, 0.4701], ["F", "4a", 0.0055, 1.0112, 0.7554], ["F", "4a", 0.2118, 0.6107, 0.7331], ["F", "4a", 0.221, 0.4229, 1.0037]], "relaxed_in": "r²SCAN+U+rVV10 (U = 1 eV on V)", "starting_structure": "a calculated one from the Materials Project"}, "ground_state": {"method": "r²SCAN+U+rVV10", "program": "dft", "energy_above_hull_meV_per_atom": 8, "magnetic_order": "ferromagnetic", "kind_of_order_is_decided_in_this_method": false}, "notes_on_the_results": {"notes": ["Electrons, whose edge lies at the zone-boundary point k = (0.5, 0.5, 0): 5.13 mₑ along c, 42.6 along a and 740 along b, with a harmonic mean of 13.7. Their density-of-states mass, that of one band with both spins which would hold as many carriers as all their valleys do, is 8.85 mₑ. Two bands of one spin meet at the edge. The other spin's edge lies about 0.75 eV higher.", "Holes, whose edge lies at the zone-boundary point k = (0.5, 0.5, 0): 230 mₑ along c, 800 along b and 1300 along a, with a harmonic mean of 480. Their density-of-states mass, that of one band with both spins which would hold as many carriers as all their valleys do, is 32.5 mₑ. Two bands of one spin meet at the edge. The other spin's edge lies about 2.47 eV lower.", "The gap of these bands, 2.27 eV, is well under HSE06's, 4.10, but HSE06 can overstate the gaps of such compounds, so either may be the nearer.", "The remaining notes are on the crystal's structure and ground state.", "The magnetic order is undecided, since the lowest states are too close to rank with confidence."], "on_the_method": {"known_error": "We have no test on magnets or on bands as narrow as its electrons' and holes', whose masses depend strongly on the functional and the U, and whose real carriers often hop as small polarons."}}, "run_times": {"this_property": ["r²SCAN+U+rVV10 single point with band energies, 5 runs (64 atoms, 80 k-points, spin-polarised): from 54 s (bands at 2 k-points) to 5.7 min (bands at 320 k-points) on 16 vCPUs (AMD EPYC), summing to 15 min.", "BoltzTraP2, band interpolation and Boltzmann transport (64 atoms, 12 bands, 128 irreducible k-points): 5 s on 4 vCPUs (AMD EPYC).", "Together these used 4.1 vCPU-hours."]}}